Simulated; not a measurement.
{"formula": "KSr2NpCl8", "space_group": "Pmmm", "property": "relaxed structure and formation energy", "method": {"name": "r²SCAN+rVV10", "program": "dft", "known_error": "On compounds of Pa to Cm in our tests, with or without rVV10, it missed over 50 measured formation enthalpies by 0.07 to 0.08 eV per atom and 147 volumes by 2.2% on average."}, "notes": ["The values with spin–orbit coupling rest on a further run, with no atom moved and the spins started along c. All the others leave it out. With Pa to Cm we haven't tested the coupling's effect on the formation energy against measurement, and it can differ much between functionals and between programs.", "The hull is built from a list of measured and predicted phases of these elements, in the same method. Most of those were relaxed by a learned potential and then loosely by DFT, which in a few left the potential's cell as it was.", "In our tests the cohesive energies of Th to Cm missed by up to 1 eV per atom.", "A label such as Cl1 counts that element's sites, in the structure's order.", "Our list of phases has no other structure of this formula, so none was compared.", "A partly filled 5f shell has several states in r²SCAN, and a calculation can end in one that is up to 0.1 eV per atom above the lowest, with another gap and another ranking of the magnetic orders.", "The moments on neptunium are the spins alone, without the orbital moment, which opposes the spin and is usually as large or larger. The real moments on neptunium, and their order, may be quite different, or they may vanish.", "Neptunium has no stable isotope, so this crystal is radioactive.", "With spin–orbit coupling a gap in r²SCAN+rVV10 is usually too narrow, so it needn't be nearer the real one than the gap without.", "r²SCAN+rVV10 can choose the wrong magnetic order, or give one to a crystal that really has none."], "caution": "Some of these results are doubtful; see the notes after them.", "values": {"formation_energy_eV_per_atom": -2.66, "energy_above_hull_meV_per_atom": 45, "cohesive_energy_eV_per_atom": 4.35, "band_gap_eV": 1.88, "gap_is_direct": false, "least_direct_gap_eV": 1.9, "density_g_per_cm3": 3.63, "volume_Å3_per_atom": 28.05, "magnetic_order": "ferromagnetic", "kind_of_order_is_decided_in_this_method": false, "net_moment_μB_per_formula_unit": 4.0, "formation_energy_with_spin_orbit_eV_per_atom": -2.638, "band_gap_with_spin_orbit_eV": 1.72, "dimensions_of_bonding": 3, "is_polar": false, "nearest_neighbours_Å": {"Np–Cl": 2.82, "Sr–Cl": 2.88, "K–Cl": 3.07}, "neighbours": {"K": "8 Cl (4 at 3.07 and 4 at 3.19 Å) [KCl₈ cube]", "Sr": "8 Cl (2 at 2.88, 4 at 3.04 and 2 at 3.15 Å) [SrCl₈ cube]", "Np": "8 Cl (4 at 2.82 and 4 at 2.96 Å) [NpCl₈ cube]", "Cl1": "2 Sr at 2.88 Å and 2 K at 3.07 Å", "Cl2": "2 Np at 2.96 Å and 2 Sr at 3.15 Å", "Cl3": "1 Np at 2.82 Å, 2 Sr at 3.04 Å and 1 K at 3.19 Å"}, "lowest_mixture_of_other_formulas": [{"formula": "SrCl2", "space_group": "Pnma", "share_of_atoms": 0.5, "formation_energy_eV_per_atom": -2.932, "structure_is_by_analogy": true}, {"formula": "K2NpCl5", "space_group": "Pnma", "share_of_atoms": 0.333, "formation_energy_eV_per_atom": -2.452, "structure_is_by_analogy": true}, {"formula": "NpCl3", "space_group": "P6_3/m", "share_of_atoms": 0.167, "formation_energy_eV_per_atom": -2.533, "structure_is_from": "the Materials Project"}], "energy_above_that_mixture_meV_per_atom": 45}, "structure": {"cell": {"a": 4.969, "b": 6.981, "c": 9.704}, "sites": [["K", "1a", 0, 0, 0], ["Sr", "2t", 0.5, 0.5, 0.2399], ["Np", "1c", 0, 0, 0.5], ["Cl", "2o", 0.5, 0.2576, 0], ["Cl", "2p", 0.5, 0.2313, 0.5], ["Cl", "4u", 0, 0.254, 0.2737]], "relaxed_in": "r²SCAN+rVV10", "before_relaxation": {"source": "a calculated one from the Alexandria database", "space_group": "P2/m", "cell": {"a": 6.722, "b": 9.054, "c": 6.754, "beta": 90.18}, "sites": [["K", "1a", 0, 0, 0], ["Sr", "2l", 0.5, 0.2465, 0.5], ["Np", "1b", 0, 0.5, 0], ["Cl", "2m", 0.2792, 0, 0.3533], ["Cl", "2n", 0.2676, 0.5, 0.3207], ["Cl", "4o", 0.2291, 0.2829, 0.8363]]}}, "notes_on_the_results": {"notes": ["DFT reaches this structure both by itself and after a learned potential has taken the relaxation's first steps. No distortion of lower symmetry was looked for, except any that an order of spins or orbitals brings, so the crystal may be unstable against one.", "The crystal's relaxation began in space group P2/m with 12 atoms in the primitive cell, and ended within 0.03 Å of the higher symmetry of space group Pmmm.", "Through its 8 Cl, Sr shares edges with 4 Sr and 4 Np. Through its 8 Cl, Np shares edges with 8 Sr and 2 Np. That count leaves out K.", "The formation energy is relative to bcc K, fcc Sr (ferromagnetic in r²SCAN+rVV10, unlike the real metal; the moments lower that metal by about 8 meV per Sr atom), α-Np and Cl₂ molecules.", "The SrCl₂ in the mixture lies 9 meV per atom below a measured form, which is in space group Fm-3m (COD 1541509).", "The magnetic order is undecided, since the lowest states are too close to rank with confidence.", "The gap depends on the order: in r²SCAN+rVV10 and on the same k-points, another state, with opposed spins and no net moment, has a gap that is 0.07 eV wider.", "The band gap is indirect, from Γ to the zone-boundary point k = (0.5, 0, 0.5). Both edges of the gap belong to the majority spin. The least direct gap within one spin lies at the zone-boundary point k = (0.5, 0, 0). r²SCAN puts the filled 5f levels of neptunium too high and the empty ones too low, so the real gap may be much wider than r²SCAN's, as it was by 1.5 to 2 eV in our tests of three dioxides. Here k is in the reciprocal axes of the conventional cell.", "A run with spin–orbit coupling can settle in several states, so it was started both afresh and from the saved density of a run without the coupling. The start from the density gives the values with the coupling, since it ended 50 meV per Np atom below the fresh start, which had a gap of 1.75 eV. These starts can't rule out a still lower state. Each run that read the density was on the DFT code, and its time includes a repeat of the run that saved it."]}, "run_times": {"relaxation_and_ground_state": ["The learned potential PET-OMat, first guess at the structure, which DFT may not use (12 atoms): 12 s on 4 vCPUs (AMD EPYC).", "r²SCAN+rVV10 single point, 8 runs (12 atoms, spin-polarised): from 45 s (24 k-points, light settings) to 2.9 min (24 k-points) on 4 vCPUs (Intel Xeon), summing to 9.1 min.", "r²SCAN+rVV10 single point, 32 runs (spin-polarised): from 17 s (24 atoms, 12 k-points, light settings) to 3.0 min (24 atoms, 32 k-points, light settings) on 16 vCPUs, summing to 21 min.", "r²SCAN+rVV10 relaxation, with its SCF unconverged (12 atoms, 24 k-points, spin-polarised, 3 steps): 2.7 min on 16 vCPUs (Intel Xeon).", "r²SCAN+rVV10 relaxation, 17 runs (spin-polarised): from 22 s (12 atoms, 36 k-points, 2 steps) to 30 min (12 atoms, 24 k-points, 30 steps) on 16 vCPUs, summing to 87 min.", "r²SCAN+rVV10 single point with band energies, 3 runs (12 atoms, spin-polarised): from 30 s (16 k-points, bands at 16 k-points) to 62 s (120 k-points, bands at 76 k-points) on 16 vCPUs (Intel Xeon), summing to 2.4 min.", "r²SCAN+rVV10+SOC single point with band energies, 2 runs (12 atoms, 16 k-points): 2.7 min (bands at 16 k-points) and 9.5 min (with a search for the band edges over many further k-points) on 16 vCPUs (Intel Xeon).", "r²SCAN+rVV10+SOC single point with band energies, 2 runs (12 atoms, 16 k-points): 6.6 min (bands at 16 k-points) and 25 min (with a search for the band edges over many further k-points) on 4 vCPUs (Intel Xeon).", "Together these used 36 vCPU-hours."]}}